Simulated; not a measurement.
{"formula": "CuAlSeS", "space_group": "I2_12_12_1", "property": "vacancy", "of": {"defect": "Al vacancy", "ends_as": "Cu on Al's site beside a vacancy of Cu", "charge": 0}, "method": {"name": "r²SCAN supercell, relaxed in a fixed cell", "program": "dft", "known_error": "In 25 pure metals the vacancy's energy was 0.3 eV from the measured one on average and up to 1.1 eV off, and five vacancies other than O's in compounds with a gap were 0.2 to 1.1 eV too low; no alloy or metallic compound was checked, and of magnetic compounds only two oxides, whose O vacancies were 0.3 and 0.9 eV too high."}, "notes": ["It is in a supercell of 64 atoms that repeats every 10.9 Å.", "In the compound the chemical potential of Al is at most its element's, and wherever it is lower, the vacancy costs less by as much.", "This functional tends to spread holes that may really be localised, with a distortion and a deep level, and no starting structure was made to localise a single one.", "Only the neutral defect was calculated, though in a crystal with a gap a charged one may cost less.", "The remaining notes are on the crystal's structure and ground state.", "r²SCAN puts Cu's and Ag's filled d levels too high, so such a compound's gap is typically 0.6 to 1.1 eV too narrow, and can close."], "caution": "Some of these results are doubtful; see the notes after them.", "values": {"formation_energy_with_its_atom_put_in_its_element_eV": 3.22, "the_same_with_no_atom_moved_eV": 4.49, "element_as": "fcc Al (space group Fm-3m)", "change_of_net_moment_muB": null}, "structure": {"cell": {"a": 5.447, "b": 5.436, "c": 10.765}, "sites": [["Cu", "4c", 0, 0.25, 0.1395], ["Al", "4c", 0, 0.25, 0.6297], ["Se", "4b", 0.25, 0.4978, 0], ["S", "4a", 0.2614, 0, 0.25]], "relaxed_in": "r²SCAN", "starting_structure": "a calculated one from the Materials Project"}, "ground_state": {"method": "r²SCAN", "program": "dft", "energy_above_hull_meV_per_atom": 9, "magnetic_order": "none"}, "notes_on_the_results": {"notes": ["Relaxing moves the nearest atoms: 2 S by 0.04 Å outwards; 2 Se by 0.04 Å inwards on average. One Cu atom moves into the empty site and leaves its own, so the defect is an antisite beside a vacancy of Cu. The distances that shorten by 0.4 Å or more, to under 3.6 Å, are 1 Cu–Se from 5.97 to 2.40 Å and 2 Cu–S from 4.44 to 2.28 Å.", "It has a moment of 2.27 μB. This cell's electrons don't divide between the spins in whole numbers, as a lone defect's would, so its moment is unsure. The crystal's gap in r²SCAN is 1.82 eV, and the vacancy leaves 3.0 holes in the valence band or near it. Electrons or holes crowd the band of so small a cell, and an estimate of that, 0.10 eV, has been taken off the energy.", "A learned potential (PET-OMat) gave DFT its first guess, and found no other low minimum by pushing the atoms around this vacancy. Six further starting structures for DFT had a new bond between two of the vacancy's anions, or one anion moved into the empty site. Those gave no clearly lower form. The potential also relaxed nearby atoms of other elements into the empty site. Only its lowest result was a further starting structure for DFT, with one Cu moved in from 3.8 Å away. That led to the lowest form. No run began with a new bond between the anions around the site that the Cu left, which might lower the form with the moved Cu. A form with the site still empty could persist behind a barrier, which wasn't calculated. Such a search can miss a still lower form. Also relaxed: the same site from its first guess, 0.82 eV higher (its largest move is Se's 0.19 Å); the same site from a starting structure with bonded anions, 2.13 eV higher (its largest move is S's 0.78 Å and its shortest new contact is S–S at 2.22 Å). Part of that comparison is only on the relaxation's coarser k-points."]}, "run_times": {"this_property": ["The learned potential PET-OMat, relaxations of a supercell with a vacancy (63 atoms, 1 defect position): 40 s on 16 vCPUs (AMD EPYC).", "r²SCAN relaxation in a fixed cell, 14 runs (63 atoms, 4 k-points): from 21 s (5 steps) to 53 s (15 steps) on 16 vCPUs (AMD EPYC), summing to 9.2 min.", "r²SCAN single point, 28 runs (63 atoms, spin-polarised): from 24 s (4 k-points) to 92 s (3×3×3 k-mesh) on 16 vCPUs, summing to 18 min.", "r²SCAN single point, 9 runs: from 8 s (8 atoms, 32 k-points) to 7.9 min (63 atoms, 4 k-points, spin-polarised) on 4 vCPUs, summing to 30 min.", "r²SCAN single point (63 atoms, 3×3×3 k-mesh, spin-polarised): 8.3 min on 16 vCPUs (Intel Xeon).", "r²SCAN relaxation in a fixed cell, 2 runs (4 k-points): 87 s (63 atoms, 4 steps) and 99 s (64 atoms, 5 steps) on 4 vCPUs (Intel Xeon).", "r²SCAN relaxation in a fixed cell (63 atoms, 4 k-points, spin-polarised, 3 steps): 1.8 min on 16 vCPUs (Intel Xeon).", "Together these used 12 vCPU-hours.", "Its runs, timed or not, include those on the perfect crystal, but not any shared ones behind its element's energy.", "Besides those, the learned potential PET-OMat, relaxations with an atom of another element moved into the empty site: 6 min on 16 vCPUs (AMD EPYC), for 64 vacancies at once."]}}